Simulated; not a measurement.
{"formula": "KOs2O6", "space_group": "Fd-3m", "property": "sound speeds, the Debye temperature, and rough estimates of the thermal conductivity", "method": {"name": "Christoffel's equation for sound, starting from the crystal as relaxed in LDA", "program": "dft", "run_in": "LDA", "by_quantity": ["Debye temperature, longitudinal speed of sound, transverse speed of sound: LDA, from the elastic constants"], "in_general": "The elastic constants, from strained cells in the ground state's own method, give the speeds and the Debye temperature. Cahill's model gives the conductivity of a glass, and Slack's formula a rough one for the crystal, with no scattering calculated and the anharmonicity guessed from Poisson's ratio. In our test on 51 measured crystals, with r²SCAN's elastic constants, Slack's was typically off by a factor of 2.6, either way. The ground state's own program gives the stresses. Our own scripts fit the elastic constants to them, and apply the published formulas."}, "caution": "Some of these results are doubtful; see the notes after them.", "values": {"longitudinal_sound_speed_of_a_polycrystal_in_km/s": 6.1, "shear_sound_speed_of_a_polycrystal_in_km/s": 3.51, "Debye_mean_of_the_sound_speeds_in_km/s": 3.89, "highest_sound_speed_in_any_direction_in_km/s": 6.32, "lowest_sound_speed_in_any_direction_in_km/s": 3.14, "acoustic_impedance_of_a_polycrystal_in_MRayl": 41.7, "Debye_temperature_from_the_elastic_constants_in_K": 482, "least_lattice_thermal_conductivity_at_300_K_by_Cahill's_model_in_W/(m_K)": 1.08, "lattice_thermal_conductivity_at_300_K_by_Slack's_formula_in_W/(m_K)": null}, "structure": {"origin_choice": 2, "cell": {"a": 10.01}, "sites": [["K", "8a", 0.125, 0.125, 0.125], ["Os", "16d", 0.5, 0.5, 0.5], ["O", "48f", 0.4344, 0.125, 0.125]], "relaxed_in": "LDA", "starting_structure": "a measured one from the Crystallography Open Database"}, "notes_on_the_results": {"notes": ["Sound, from the elastic constants by the DFT code's LDA: in a polycrystal 6.10 km/s lengthwise and 3.51 in shear, from a bulk modulus of 142 GPa, a shear modulus of 84.4 GPa and a density of 6.83 g/cm³. Its acoustic impedance is 41.7 MRayl.", "The three waves' speeds in km/s are 5.82, 3.79 and 3.79 along a. Over all directions they range from 3.14 to 6.32.", "Debye temperature: 482 K, from a mean speed of 3.89 km/s, which is over the single crystal's directions and weights the slowest waves most.", "Cahill's model gives 1.08 W/(m K) at 300 K for the conductivity that its lattice would have as a glass, which is roughly the least that it could have.", "In LDA it is a metal, whose electrons carry and scatter heat, so Slack's estimate is left out.", "A strain moves atoms by up to 0.23 Å, so a constant may depend on the strain's size."]}, "run_times": {"this_calculation": ["LDA relaxation in a fixed cell for the elastic constants, 7 runs (18 atoms, 10×10×10 k-mesh): from 4 s (1 step) to 1.8 min (7 steps) on 16 vCPUs (AMD EPYC), summing to 7.0 min.", "LDA single point for the elastic constants (18 atoms, 10×10×10 k-mesh): 9 s on 4 vCPUs (AMD EPYC).", "Together these used 1.9 vCPU-hours."]}}